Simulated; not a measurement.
{"formula": "Ni6ZnAl8", "space_group": "R-3", "property": "relaxed structure and formation energy", "method": {"name": "r²SCAN", "program": "dft", "known_error": "On alloys and other crystals with few anions or none in our tests, it missed measured formation enthalpies by 0.05 eV per atom and volumes by 1.5% on average. Its competing phases and elements may have used any of our builds. Put on one zero, their energies agreed within 0.13 meV per atom in nine of ten, but about one magnetic run in fifty ended in another state."}, "notes": ["A learned potential took the relaxation's first steps, and DFT finished it. No distortion of lower symmetry was looked for, except any that an order of spins or orbitals brings, so the crystal may be unstable against one.", "The hull is built from a list of measured and predicted phases of these elements, in the same method. Most of those were relaxed by a learned potential and then loosely by DFT, which in a few left the potential's cell as it was.", "In our tests the cohesive energies of 22 transition metals missed by 0.4 eV per atom on average, and a compound carries its elements' errors in proportion.", "The states at the Fermi level are averaged over about 0.1 eV.", "A label such as Al1 counts that element's sites, in the structure's order.", "The formation energy is relative to ferromagnetic fcc Ni, hcp Zn and fcc Al.", "Our list of phases has no other structure of this formula, so none was compared."], "structure": {"cell": {"a": 6.931, "c": 14.621}, "sites": [["Ni", "18f", 0.0003, 0.3353, 0.9507], ["Zn", "3a", 0, 0, 0], ["Al", "6c", 0, 0, 0.3331], ["Al", "18f", 0.001, 0.3319, 0.1168]], "relaxed_in": "r²SCAN", "before_relaxation": {"source": "a calculated one from the Alexandria database", "space_group": "R-3", "cell": {"a": 7.002, "c": 14.725}, "sites": [["Ni", "18f", 0.0004, 0.3364, 0.9504], ["Zn", "3a", 0, 0, 0], ["Al", "6c", 0, 0, 0.3331], ["Al", "18f", 0.0012, 0.3314, 0.1169]]}}, "values": {"formation_energy_eV_per_atom": -0.579, "energy_above_hull_meV_per_atom": 33, "cohesive_energy_eV_per_atom": 4.45, "band_gap_eV": 0.0, "states_at_fermi_level_per_eV_per_atom": 0.26, "unenhanced_sommerfeld_coefficient_mJ_per_K2_per_mol_of_atoms": 0.61, "density_g_per_cm3": 5.19, "volume_Å3_per_atom": 13.52, "magnetic_order": "none", "dimensions_of_bonding": 3, "is_polar": false, "nearest_neighbours_Å": {"Ni–Al": 2.41, "Ni–Zn": 2.43}, "neighbours": {"Ni": "7 Al at 2.41 to 2.52 Å, 1 Zn at 2.43 Å and 3 Ni (1 at 2.70 and 2 at 2.73 Å)", "Zn": "6 Ni at 2.43 Å and 6 Al at 2.86 Å", "Al1": "6 Ni (3 at 2.41 and 3 at 2.42 Å) and 6 Al at 2.88 Å", "Al2": "5 Ni at 2.43 to 2.52 Å, 5 Al (3 at 2.73 and 2 at 2.88 Å) and 1 Zn at 2.86 Å"}, "lowest_mixture_of_other_formulas": [{"formula": "Ni3Al4", "space_group": "Ia-3d", "share_of_atoms": 0.679, "formation_energy_eV_per_atom": -0.654, "structure_is_from": "the Materials Project"}, {"formula": "Ni2Al3", "space_group": "P-3m1", "share_of_atoms": 0.242, "formation_energy_eV_per_atom": -0.64, "structure_is_from": "the Materials Project"}, {"formula": "Ni2Zn11", "space_group": "I-43m", "share_of_atoms": 0.079, "formation_energy_eV_per_atom": -0.168, "structure_is_from": "the Materials Project"}], "energy_above_that_mixture_meV_per_atom": 33}, "notes_on_the_results": {"notes": ["The relaxed crystal is itself among the listed phases, one from Alexandria.", "No lower state came from starting with parallel spins."]}, "run_times": {"relaxation_and_ground_state": ["The learned potential PET-OMat, first guess at the structure, which DFT may not use (15 atoms): 7 s on 4 vCPUs (AMD EPYC).", "r²SCAN single point, 2 runs (15 atoms): 9 s (162 k-points, light settings) and 12 s (50 k-points, spin-polarised) on 4 vCPUs (AMD EPYC).", "r²SCAN single point, 3 runs (15 atoms): from 6 s (162 k-points, spin-polarised, light settings) to 10 s (484 k-points) on 16 vCPUs (AMD EPYC), summing to 24 s.", "r²SCAN relaxation, 2 runs (15 atoms): 10 s (6×6×6 k-mesh, 6 steps) and 14 s (484 k-points, 4 steps) on 16 vCPUs (AMD EPYC).", "r²SCAN single point with band energies (15 atoms, 7×7×7 k-mesh, bands at 246 k-points): 19 s on 16 vCPUs (AMD EPYC).", "Together these used 20 vCPU-minutes."]}}